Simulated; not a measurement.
{"formula": "Rb2MgNp2S6", "space_group": "C2/m", "property": "Bader charges", "method": {"name": "r²SCAN+rVV10, with Bader's analysis of the density", "program": "our DFT code", "known_error": "In our tests on over 100 crystals, our DFT code's and VASP's mean charges of an element differed by 0.01 e in the median, and by about 0.3 e at most, in perchlorates, where our DFT code's match a calculation with all the electrons."}, "notes": ["A Bader charge is not an oxidation state: in a salt it's usually smaller, and in an alloy it also counts how the atoms share the space.", "Our own script averages the atoms' charges, and gives any maximum of the density on a bond between two like atoms of a non-metal or metalloid to those atoms.", "The values leave out spin–orbit coupling.", "The remaining notes are on the crystal's structure and ground state.", "A partly filled 5f shell has several states in r²SCAN, and a calculation can end in one that is up to 0.1 eV per atom above the lowest, with another gap and another ranking of the magnetic orders.", "The ground state's moments on neptunium are the spins alone, without the orbital moments that spin–orbit coupling brings. The real moments on neptunium, and their order, may be quite different, or they may vanish.", "r²SCAN puts the filled 5f levels of neptunium too high and the empty ones too low, so the real gap may be much wider than r²SCAN's.", "r²SCAN+rVV10 can choose the wrong magnetic order, or give one to a crystal that really has none."], "values": {"mean_charges_e": {"Rb": 0.82, "Mg": 1.71, "Np": 2.06, "S": -1.25}, "mean_basin_volumes_Å3": {"Rb": 28.3, "Mg": 6.1, "Np": 19.0, "S": 33.2}}, "structure": {"cell": {"a": 6.841, "b": 11.846, "c": 8.06, "beta": 106.07}, "sites": [["Rb", "4g", 0, 0.1641, 0], ["Mg", "2c", 0, 0, 0.5], ["Np", "4h", 0, 0.3338, 0.5], ["S", "4i", 0.2669, 0, 0.316], ["S", "8j", 0.2269, 0.1668, 0.6865]], "relaxed_in": "r²SCAN+rVV10", "starting_structure": "a calculated one from the Alexandria database"}, "ground_state": {"method": "r²SCAN+rVV10", "program": "our DFT code", "energy_above_hull_meV_per_atom": 16, "magnetic_order": "antiferromagnetic"}, "notes_on_the_results": {"notes": ["The basins leave out 4% of the cell, where the density is under 0.001 electrons per bohr³."]}, "run_times": {"this_property": ["Our DFT code, r²SCAN+rVV10 single point with Bader charges (22 atoms, 72 k-points, spin-polarised): 4.3 min on 16 vCPUs (AMD EPYC)."]}}